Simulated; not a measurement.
{"formula": "ICl5", "space_group": "Pm", "property": "orbital make-up of the electronic states", "method": {"name": "r²SCAN+rVV10, with Löwdin's projections of the states", "program": "our DFT code", "known_error": "In our tests on 61 crystals, our DFT code and VASP agreed within 0.05 eV on a centre and 1 point on a share nine times in ten, but another choice of orbitals often changes a share by 10 to 60% of itself, and typically moves a centre by 0.1 eV, or by 0.3 for an early metal's d and 0.7 for a metal's p."}, "notes": ["Our DFT code projects the states on free atoms' orbitals, made orthogonal by Löwdin's method, and our own script averages over energy, so counts and shares are approximate.", "A shell's centre is the mean energy of the middle 80% of its filled states, over all its element's atoms, and its marks are the means around their 10% and 90% points. Its count includes its share of the bonds, so a formally empty shell has one too.", "Energies are from the Fermi level, and states are counted down to −17 eV. A shell may have gaps between its marks, so its centre is a mean and needn't be a level. Weight in a distant band can pull a mark far out, and the centre too.", "Densities of states are of both spins, and are converged to about 5%, except beside narrow peaks and in dips. Those at the Fermi level are averaged over about 0.1 eV, so beside a steep edge they take in its tail.", "The rest of the states lies in shells that aren't named, such as most elements' outer s, or in no orbital, as between the atoms.", "These states are calculated without spin–orbit coupling, which would split I 5p."], "caution": "The crystal's structure or ground state is in some doubt; see the notes after the results.", "values": {"filled_shells": {"I 5p": {"electrons_per_atom": 4.0, "centre_eV": null, "lower_mark_eV": null, "upper_mark_eV": -0.5}, "Cl 3p": {"electrons_per_atom": 5.2, "centre_eV": -2.46, "lower_mark_eV": -5.4, "upper_mark_eV": -0.7}}, "states_at_the_fermi_level_per_eV_per_atom": 0.29, "mean_states_per_eV_per_atom_in_ranges_from_the_fermi_level": {"−1.5 to 0 eV": 0.93, "−0.3 to 0 eV": 0.39, "0 to 0.3 eV": 0.17, "0 to 1.5 eV": 0.1}, "shares_at_the_fermi_level_percent": {"Cl 3p": 56, "I 5p": 40, "the rest": 3}, "states_at_the_fermi_level_per_eV_per_atom_of_its_element": {"I 5p": 0.7, "Cl 3p": 0.2}}, "structure": {"cell": {"a": 4.783, "b": 5.113, "c": 7.735, "beta": 93.54}, "sites": [["I", "1a", 0, 0, 0], ["Cl", "1a", 0.3624, 0, 0.2399], ["Cl", "1a", 0.6213, 0, 0.7709], ["Cl", "1b", 0.1588, 0.5, 0.5831], ["Cl", "1b", 0.7664, 0.5, 0.4785], ["Cl", "1b", 0.9209, 0.5, 0.0445]], "relaxed_in": "r²SCAN+rVV10", "starting_structure": "a calculated one from the Alexandria database"}, "ground_state": {"method": "r²SCAN+rVV10", "program": "our DFT code", "energy_above_hull_meV_per_atom": 102, "magnetic_order": "none"}, "notes_on_the_results": {"notes": ["Part of I 5p lies far down, among the s bands, which pull its lower mark down to −9.6 eV, and can pull its centre too, which comes out at −3.99 eV, so neither is given as a value.", "Within 1.5 eV of the Fermi level the density of states, per eV and atom and averaged over about 0.1 eV, is highest (2.60) at the lower end of that range. Within 1.5 eV of the Fermi level it is lowest (0.077) at +0.90 eV.", "The remaining notes are on the crystal's structure and ground state.", "In our runs, under 1% of the halogen-rich crystals that began from a measured structure were metals without moments. So the real crystal may distort, split its valences or take moments, and have a gap, though HSE06 seldom opened one in such a metal's own structure."]}, "run_times": {"this_property": ["Our DFT code, r²SCAN+rVV10 single point with density of states (6 atoms, 280 k-points, 1,638-point k-mesh for the density of states): 67 s on 16 vCPUs (Intel Xeon)."]}}